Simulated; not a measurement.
{"formula": "Zr2Pd9Sn", "space_group": "P4/mmm", "property": "plasma frequency and Fermi velocity", "method": {"name": "r²SCAN", "program": "The DFT code and BoltzTraP2 26.3.1", "known_error": "In our tests on 28 metals, its plasma frequencies missed the measured ones by 13% in the median and were mostly too high, most of all in the magnets Fe and FeSn, at 1.7 and 2.6 times the measured."}, "notes": ["BoltzTraP2 interpolated the bands from 270 irreducible k-points. The sums over the Fermi surface are at 300 K, without spin–orbit coupling. The plasma frequency is Drude's, unscreened. All electrons are taken to have one mean free path λ, which isn't calculated. Correlations that make electrons heavier are left out."], "values": {"plasma_frequency_eV": 2.19, "rms_fermi_velocity_1e5_m_per_s": 4.0, "resistivity_times_mean_free_path_1e-16_ohm_m2": 46.3, "lowest_plasma_frequency_eV": 1.27, "highest_plasma_frequency_eV": 2.52, "resistivity_times_mean_free_path_along_best_axis_1e-16_ohm_m2": 35.8, "resistivity_times_mean_free_path_along_worst_axis_1e-16_ohm_m2": 112}, "structure": {"cell": {"a": 3.999, "c": 11.999}, "sites": [["Zr", "2g", 0, 0, 0.3329], ["Pd", "1c", 0.5, 0.5, 0], ["Pd", "2e", 0, 0.5, 0.5], ["Pd", "2h", 0.5, 0.5, 0.3339], ["Pd", "4i", 0, 0.5, 0.1695], ["Sn", "1a", 0, 0, 0]], "relaxed_in": "r²SCAN", "starting_structure": "a calculated one from the Alexandria database"}, "ground_state": {"method": "r²SCAN", "program": "dft", "energy_above_hull_meV_per_atom": 0, "magnetic_order": "none"}, "notes_on_the_results": {"notes": ["The plasma frequency is 2.52 eV in the ab plane and 1.27 along c, with a root mean square of 2.19. On their own k-mesh, these sums have 0.18 states per eV and atom at the Fermi level.", "The resistivity times λ is 35.8 × 10⁻¹⁶ Ω m² in the ab plane and 112 along c, with a harmonic mean of 46.3."]}, "run_times": {"this_property": ["r²SCAN single point with band energies (12 atoms, 256 k-points, bands at 50 k-points): 28 s on 4 vCPUs (AMD EPYC).", "r²SCAN single point with band energies, 4 runs (12 atoms, 256 k-points): from 13 s (bands at 270 k-points) to 33 s (bands at 320 k-points) on 16 vCPUs (AMD EPYC), summing to 82 s.", "BoltzTraP2, band interpolation and Boltzmann transport, 3 runs (12 atoms, 4 bands): from 3 s (50 irreducible k-points) to 3 s (270 irreducible k-points) on 4 vCPUs (AMD EPYC), summing to 9 s.", "Together these used 24 vCPU-minutes."]}}